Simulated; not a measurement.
{"formula": "Au6ZnAl2", "space_group": "Fmmm", "property": "relaxed structure and formation energy", "method": {"name": "r²SCAN", "program": "dft", "known_error": "On alloys and other crystals with few anions or none in our tests, it missed measured formation enthalpies by 0.05 eV per atom and volumes by 1.5% on average. Its competing phases and elements may have used any of our builds. Put on one zero, their energies agreed within 0.13 meV per atom in nine of ten, but about one magnetic run in fifty ended in another state."}, "notes": ["DFT took every step of the relaxation. No distortion of lower symmetry was looked for, except any that an order of spins or orbitals brings, so the crystal may be unstable against one.", "The values with spin–orbit coupling rest on a further run, with no atom moved. All the others leave it out.", "The hull is built from a list of measured and predicted phases of these elements, in the same method. Most of those were relaxed by a learned potential and then loosely by DFT, which in a few left the potential's cell as it was.", "In our tests the cohesive energies of 22 transition metals missed by 0.4 eV per atom on average, and a compound carries its elements' errors in proportion.", "The states at the Fermi level are averaged over about 0.1 eV.", "A label such as Au1 counts that element's sites, in the structure's order.", "The formation energy is relative to fcc Au, hcp Zn and fcc Al.", "Our list of phases has no other structure of this formula, so none was compared."], "caution": "Some of these results are doubtful; see the notes after them.", "values": {"formation_energy_eV_per_atom": -0.248, "energy_above_hull_meV_per_atom": 27, "cohesive_energy_eV_per_atom": 3.49, "band_gap_eV": 0.0, "states_at_fermi_level_per_eV_per_atom": 0.24, "unenhanced_sommerfeld_coefficient_mJ_per_K2_per_mol_of_atoms": 0.58, "density_g_per_cm3": 14.62, "volume_Å3_per_atom": 16.42, "magnetic_order": "none", "formation_energy_with_spin_orbit_eV_per_atom": -0.257, "band_gap_with_spin_orbit_eV": 0.0, "states_at_fermi_level_with_spin_orbit_per_eV_per_atom": 0.25, "dimensions_of_bonding": 3, "is_polar": false, "nearest_neighbours_Å": {"Au–Al": 2.68, "Au–Zn": 2.7}, "neighbours": {"Au1": "2 Al at 2.68 Å, 2 Zn at 2.71 Å and 8 Au (2 at 2.97, 4 at 3.02 and 2 at 3.03 Å)", "Au2": "3 Al (2 at 2.68 and 1 at 2.70 Å), 1 Zn at 2.70 Å and 8 Au at 2.96 to 3.05 Å", "Zn": "8 Au (4 at 2.70 and 4 at 2.71 Å) and 4 Al at 2.97 Å [distorted cuboctahedron]", "Al": "8 Au (6 at 2.68 and 2 at 2.70 Å), 2 Zn at 2.97 Å and 2 Al at 3.06 Å [distorted cuboctahedron]"}, "lowest_mixture_of_other_formulas": [{"formula": "Au7Al4", "space_group": "P2_1/m", "share_of_atoms": 0.611, "formation_energy_eV_per_atom": -0.349, "structure_is_from": "our own calculations"}, {"formula": "Au3Zn", "space_group": "Cmce", "share_of_atoms": 0.278, "formation_energy_eV_per_atom": -0.149, "structure_is_from": "the Materials Project"}, {"formula": "Au5Zn3", "space_group": "Ibam", "share_of_atoms": 0.111, "formation_energy_eV_per_atom": -0.192, "structure_is_from": "the Materials Project"}], "energy_above_that_mixture_meV_per_atom": 27, "lower_form_from_a_second_start": {"space_group": "P-1", "cell": {"a": 4.725, "b": 5.11, "c": 7.29, "alpha": 81.41, "beta": 71.89, "gamma": 62.47}, "sites": [["Au", "2i", 0.0297, 0.6597, 0.317], ["Au", "2i", 0.2938, 0.7195, 0.643], ["Au", "2i", 0.3589, 0.3108, 0.9642], ["Zn", "1a", 0, 0, 0], ["Al", "2i", 0.3429, 0.0425, 0.3264]]}}, "structure": {"cell": {"a": 4.239, "b": 10.958, "c": 12.729}, "sites": [["Au", "8h", 0, 0.3452, 0], ["Au", "16m", 0, 0.1498, 0.1687], ["Zn", "4a", 0, 0, 0], ["Al", "8i", 0, 0, 0.3368]], "relaxed_in": "r²SCAN", "before_relaxation": {"source": "a calculated one from the Alexandria database", "space_group": "P-1", "cell": {"a": 4.25, "b": 6.018, "c": 6.64, "alpha": 84.21, "beta": 72.65, "gamma": 70.07}, "sites": [["Au", "2i", 0.0237, 0.3003, 0.6628], ["Au", "2i", 0.3154, 0.7001, 0.6619], ["Au", "2i", 0.3481, 0.3107, 0.0007], ["Zn", "1a", 0, 0, 0], ["Al", "2i", 0.336, 0.9998, 0.326]]}}, "notes_on_the_results": {"notes": ["The crystal's relaxation began in space group P-1 with 9 atoms in the primitive cell, and ended within 0.03 Å of the higher symmetry of space group Fmmm.", "Started from a learned potential's guess instead, DFT relaxes the crystal into another form, with space group P-1 and 16.48 Å³ per atom, which is 14 meV per atom lower, and which the energy above the hull doesn't count.", "Neighbours in that form: Au1 has 1 Zn at 2.68 Å, 4 Al at 2.80 to 2.97 Å and 8 Au at 2.83 to 3.12 Å. Au2 has 3 Al (1 at 2.59, 1 at 2.62 and 1 at 2.64 Å), 1 Zn at 2.79 Å and 6 Au at 2.83 to 3.12 Å. Au3 has 2 Al at 2.58 and 2.78 Å, 3 Zn (1 at 2.75, 1 at 2.77 and 1 at 3.13 Å) and 7 Au at 2.86 to 3.10 Å. Zn has 10 Au (8 at 2.68 to 2.79 and 2 at 3.13 Å) and 2 Al at 3.21 Å. Al has 9 Au at 2.58 to 2.97 Å, 1 Al at 3.20 Å and 1 Zn at 3.21 Å.", "The other values and the later notes are of the crystal, and not of that form.", "No lower state came from starting with parallel spins."]}, "run_times": {"relaxation_and_ground_state": ["The learned potential PET-MAD, first guess at the structure, which DFT may not use (9 atoms): 12 s on 4 vCPUs (Intel Xeon).", "r²SCAN single point, 3 runs (9 atoms): from 18 s (240 k-points, light settings) to 23 s (72 k-points, spin-polarised) on 4 vCPUs (AMD EPYC), summing to 60 s.", "r²SCAN single point, 6 runs (9 atoms): from 7 s (270 k-points, light settings) to 16 s (648 k-points) on 16 vCPUs (AMD EPYC), summing to 69 s.", "r²SCAN relaxation, 5 runs (9 atoms): from 13 s (112 k-points, 6 steps) to 41 s (280 k-points, 15 steps) on 16 vCPUs (AMD EPYC), summing to 2.6 min.", "r²SCAN single point with band energies (9 atoms, 324 k-points, bands at 762 k-points): 22 s on 16 vCPUs (AMD EPYC).", "r²SCAN single point with density of states (9 atoms, 140 k-points, 1,120-point k-mesh for the density of states): 11 s on 16 vCPUs (AMD EPYC).", "r²SCAN+SOC single point with density of states (9 atoms, 140 k-points, 1,120-point k-mesh for the density of states): 58 s on 16 vCPUs (AMD EPYC).", "Together these used 89 vCPU-minutes."]}}